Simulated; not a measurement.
{"formula": "VNiSi", "space_group": "Pnma", "property": "magnetic ordering temperature, exchange couplings and magnons", "method": {"name": "r²SCAN linear response, with a classical Monte Carlo", "program": "The DFT code and UppASD 6.0.2"}, "notes": ["The spins are turned slightly, with all the electrons free to relax, and the energy is mapped on E = −Σ J e·e over pairs of unit vectors, so a positive J favours parallel spins.", "The model leaves out anisotropy, which can hold a collinear order against a small gain.", "The Curie–Weiss temperature is much rougher than an ordering temperature, and can have the wrong sign where couplings compete.", "A coupling's neighbours are the number of such pairs that an atom of its first site has, on average.", "The remaining notes are on the crystal's structure and ground state.", "r²SCAN can give a metal moments that are too large, or that the real one lacks, and can choose the wrong order."], "caution": "Some of these results are doubtful; see the notes after them.", "values": {"neel_temperature_K": null, "mean_field_temperature_K": null, "curie_weiss_temperature_K": -691, "model_keeps_the_order": false, "magnon_bandwidth_meV": null, "mean_spins_with_what_they_induce_μB": {"V": 1.63}, "chief_couplings": [{"pair": "V–V", "distance_Å": 3.02, "neighbours": 2, "spins": "opposed", "J_meV": -54.5}, {"pair": "V–V", "distance_Å": 3.13, "neighbours": 2, "spins": "opposed", "J_meV": -17.9}, {"pair": "V–V", "distance_Å": 3.62, "neighbours": 2, "spins": "parallel", "J_meV": -5.3}, {"pair": "V–V", "distance_Å": 4.69, "neighbours": 4, "spins": "parallel", "J_meV": -9.5}, {"pair": "V–V", "distance_Å": 4.8, "neighbours": 2, "spins": "opposed", "J_meV": 5.8}, {"pair": "V–V", "distance_Å": 6.84, "neighbours": 2, "spins": "parallel", "J_meV": 5.8}, {"pair": "V–V", "distance_Å": 6.94, "neighbours": 4, "spins": "parallel", "J_meV": 2.8}, {"pair": "V–V", "distance_Å": 6.94, "neighbours": 4, "spins": "parallel", "J_meV": 0.3}]}, "structure": {"cell": {"a": 5.913, "b": 3.615, "c": 6.841}, "sites": [["V", "4c", 0.0251, 0.25, 0.1754], ["Ni", "4c", 0.145, 0.25, 0.56], ["Si", "4c", 0.2666, 0.25, 0.8748]], "relaxed_in": "r²SCAN", "starting_structure": "a calculated one from the Materials Project"}, "ground_state": {"method": "r²SCAN", "program": "dft", "energy_above_hull_meV_per_atom": 0, "magnetic_order": "antiferromagnetic"}, "notes_on_the_results": {"notes": ["The state that began with all its spins parallel has moments of quite other sizes, and lies 40 meV per spin above this order in r²SCAN, which is far less than in the model. So its spins don't follow the model, and none of these values can be relied on.", "In this calculation it is a metal.", "All of one atom's couplings add up to: V +110 meV. In such a sum each counts as positive where it favours this order. The model fades them out between 12 and 24 Å, and each sum is of the faded ones, though the chief couplings are given whole. In the model, parallel spins lie 144 meV per spin above this order, with the structure held.", "Cooled in UppASD, the model ends in another collinear order, 1.8 meV per spin below this order. That gain is 3.2% of the cooled state's energy. In that state the V–V pairs at 3.13 Å that are opposed in this order have a mean cosine of +1.00, and the V–V pairs at 4.69 Å that are parallel in this order have a mean cosine of −1.00.", "In a classical Monte Carlo (UppASD) the cooled state orders at 172 K, against 441 K in mean field. Since that state isn't the collinear order that was calculated, neither of its temperatures is given as a value. Couplings from small turns may not hold so far from the calculated order, so they suggest only that turning some spins would lower it.", "The response is on a k-mesh of 686 points, with a smearing of 0.1 eV.", "A metal's distant couplings converge slowly. In our test on 142 metals of up to 16 atoms, by the force theorem, a k-mesh 1.5 times as fine, with the couplings faded out by 36 Å, changed the mean-field temperature by a median 1%. It changed those stiffnesses and magnon speeds that we would give as values by a median 3%, and one in ten by over 14%, and it reversed the order's stability against small turns in 9 of the metals."]}, "run_times": {"this_property": ["r²SCAN single point (12 atoms, 108 k-points, spin-polarised, light settings): 28 s on 4 vCPUs (AMD EPYC).", "r²SCAN single point with exchange couplings (12 atoms, 686 k-points, spin-polarised): 8.8 min on 16 vCPUs (Intel Xeon).", "UppASD, classical Heisenberg Monte Carlo temperature scan with the model's ground state (4 spins and 3,200 couplings per cell, supercells of some thousands of spins): 10 min on 4 vCPUs (AMD EPYC).", "Together these used 3.1 vCPU-hours."]}}